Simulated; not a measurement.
{"defect": "interstitial O", "place": "0.6 Å into the Si from interface 1, Si(001) under Si₄O₅N₂", "stack": "Si₄O₅N₂ on Si(001)", "series": ["interstitial O in a stack of Si₄O₅N₂ on Si(001), by its depth at interface 1, Si(001) under Si₄O₅N₂"], "model": "The clean cell has 236 atoms and is 11.5 × 11.5 Å in the plane. It repeats 18 Å of Si and 11 Å of amorphous Si₄O₅N₂, with no vacuum. In the plane the Si has r²SCAN's lattice constant (a = 5.444 Å). The film is one small, fully bonded network of about 2.4 g/cm³, which stands in for the glass. The channel's atoms with one, two and three bonds to O or N number 4, 4 and 1 at interface 1, and 4, 5 and 3 at interface 2. The cell is one of 48 networks that were annealed by switching bonds under a model of springs, with six H atoms on chosen sorts of site. The learned potential PET-MAD relaxed the lowest, and r²SCAN chose among eight for a low energy, a clean gap, a small field in the channel and a usual density. The cell was aged until 47 anneals and pushes with PET-MAD proposed nothing that r²SCAN put 0.01 eV lower. r²SCAN then relaxed its atoms and its period. A real interface has many local structures, and this is only one.", "method": "Plane-wave PAW DFT in our DFT code, with waves that fade out about a cutoff of 510 eV and end at 561, the one k-point (¼, ¼, ¼) and 0.01 eV of Gaussian smearing. The meta-GGA r²SCAN and the screened hybrid HSE06 each relaxed all the atoms, at a fixed lattice. The learned potential PET-MAD, which knows no charge, relaxed 78 starts near this site and proposed 16 forms. Rough neutral single points, and then the relaxed states' orbitals, suggested which charges could be stable with the Fermi level between about -1.6 and 2.7 eV on HSE06's scale below. No charge past ±4 was tried, nor past ±2 in a cell that differs from the clean one only by an O atom or an added H. r²SCAN relaxed the likeliest forms, and some that were built by rule, with the charge +1, 0, −1 or −2. In each charge that it held, it also relaxed any new form among the lowest two that another learned potential found from those forms and 32 or more distortions. That search had two rounds, whose starts and forms are counted together, repeats included. The second had more and other distortions, and handed up to twice as many forms to r²SCAN. HSE06 relaxed the lowest of them and further starts, with the charge +1, 0, −1 or −2. Each charge's lowest state was then solved again, in every functional, with a free spin and a search for lower electronic states. A charge counts only if it stays at the defect. Its periodic images are removed by this study's own solution of Komsa and Pasquarello's model, with a Gaussian charge and a fitted dipole between layers of calculated permittivity, lined up at the far atoms. As a check, HSE06 relaxed each state again in a cell of twice the area, without that search. A layer's band edges are calculated apart, in the same functional on a k-mesh, and lined up by the potential at its inner atoms. They are the bulk material's, and lack a thin layer's confinement, though a monolayer's are those of the lone sheet. A crystal's have r²SCAN's shift from spin–orbit coupling, which nothing else has, and a glass's lie in the tails of its bands. No energy has vibrations or temperature.", "known_errors": "Against 10 measured levels of dangling bonds at Si and SiC under SiO₂, HSE06 was 0.58 eV off on average (28% of the gap). That failed our check, as it did no better between like cases than predicting no change. On Si its +1/0 levels were on average 0.31 eV too low (28%), and its 0/−1 levels 0.13 eV too high (12%). On SiC those of a C adatom over a second-layer C, which may not be the measured centre, were 2.01 eV too high (62%). Against 46 measured levels of main-group defects in bulk crystals, placed in the middle of such stacks' channels, HSE06 gave a value for 43, and was 0.13 eV off on average (7% of the gap). That missed our marks, but beat predicting no change between like cases. Against 24 measured levels of transition metals placed likewise, HSE06 was 0.18 eV off on average (13% of the gap). That passed our check. Against 9 measured levels in insulators, which are less surely assigned, HSE06 gave a value for 7, and was 0.54 eV off on average (8% of the insulator's calculated gap), mostly too low. That missed our marks, but beat predicting no change between like cases. Against 36 measured valence offsets at insulators, HSE06 was 0.73 eV off on average (36% of their size), mostly too low. That missed our marks, but beat predicting no change between like cases. HSE06's isotropic hyperfine couplings were a median of 22% from 9 measured ones. That missed our marks, but beat predicting no change between like cases. A 4×4 k-mesh moved r²SCAN's formation energies of seven defects by up to 0.03 eV (about 1%) in a stack on Si that is 12 Å wide, and a Si vacancy's by 0.18 eV (about 5%) in one of 11 Å. The search for forms had one round unless the method says two, and it can miss a lower one, above all in a glass. After one round, a harder search put some charge over 0.1 eV lower in r²SCAN in 18 of 70 random defects, by 0.55 eV on average (19% of those formation energies) and up to 1.3. After two, a third round did so in 8 of 50 others, by 0.47 eV on average (23% of those formation energies) and up to 1.0. A state with fewer than two unpaired electrons had our DFT code's light search for lower electronic states, and its standard one lowered none of 180 such states. In 139 defects, VASP's r²SCAN levels on the same structures differed by 0.02 eV on average (0.8% of the first layer's HSE06 gap).", "notes": ["In HSE06's charge 0 the added atom has displaced one of the stack's own, which leaves O222 as the interstitial. ", "None of the other charges that were tried gave HSE06 a deep level in that range. This cell can't show a shallow level.", "The defect may have further levels in its own layer's wider gap, since a charge whose orbital lies in the bands of Si can't be kept on it here."], "conventions": "Edges, levels and orbitals count from each functional's own valence edge of Si, where that layer comes nearest to the defect. A formation energy has the Fermi level there, and exchanges atoms with O₂ molecules. Atoms keep their numbers in the clean stack. The near atoms' places count from the defect's centre, with z across the layers. Each is at its periodic image nearest that, so a bond may cross the cell's edge. An IAO charge is an atom's charge in our DFT code's intrinsic atomic orbitals.", "band_edges_eV": {"HSE06": {"Si": {"valence": 0.0, "conduction": 1.13}, "amorphous Si₄O₅N₂": {"valence": -2.48, "conduction": 3.53}}, "HISS": {"Si": {"valence": 0.0, "conduction": 1.41}, "amorphous Si₄O₅N₂": {"valence": -2.8, "conduction": 4.06}}, "TASK": {"Si": {"valence": 0.0, "conduction": 1.0}, "amorphous Si₄O₅N₂": {"valence": -2.36, "conduction": 4.27}}, "r²SCAN": {"Si": {"valence": 0.0, "conduction": 0.76}, "amorphous Si₄O₅N₂": {"valence": -2.08, "conduction": 2.96}}, "G₀W₀ from HSE06, in the bulk crystal, on HSE06's scale, with no like correction to the defect's levels": {"known_error": "G₀W₀'s edges aren't shown to be better than the hybrids'. It has no vertex terms or vibrations, its gap of Si is 1.41 eV, or 26% over the 1.12 measured at room temperature, and a start from r²SCAN made seven crystals' gaps 6 to 15% narrower.", "Si": {"valence": -0.55, "conduction": 0.86}}}, "lowest held charges as the Fermi level rises through the gap of Si": {"HSE06": ["0"], "HISS": ["0"], "TASK": ["0"], "r²SCAN": ["0"]}, "charge_states": [{"charge": "0", "formation_energy_eV": {"HSE06": -4.55, "HISS": -4.93, "r²SCAN": -4.74}, "in_HSE06": {"net_spin_moment_mu_B": 0, "atoms": [{"atom": "O237", "bonds_angstrom": {"Si180": 1.612, "Si109": 1.625}, "bond_angles_degrees": [163.4], "iao_charge": -0.91}, {"atom": "Si109", "bonds_angstrom": {"O237": 1.625, "O222": 1.634, "Si105": 2.366, "Si100": 2.422}, "bond_angles_degrees": [102.1, 106.0, 107.2, 107.7, 110.8, 121.7], "iao_charge": 1.06, "iao_charge_in_the_clean_stack": 0.55}, {"atom": "Si110", "bonds_angstrom": {"O222": 1.629, "O224": 1.63, "Si101": 2.317, "Si102": 2.358}, "bond_angles_degrees": [104.9, 105.0, 107.2, 107.7, 115.4, 116.2], "iao_charge": 1.06, "iao_charge_in_the_clean_stack": 0.55}, {"atom": "Si180", "bonds_angstrom": {"O237": 1.612, "O191": 1.676, "N132": 1.723, "N134": 1.774}, "bond_angles_degrees": [102.7, 104.9, 106.2, 109.2, 112.2, 121.1], "iao_charge": 1.66, "iao_charge_in_the_clean_stack": 1.65}, {"atom": "O222", "bonds_angstrom": {"Si110": 1.629, "Si109": 1.634}, "bond_angles_degrees": [148.0], "iao_charge": -0.9, "iao_charge_in_the_clean_stack": -0.9}], "new_bonds_angstrom": {"Si109–O237": 1.62, "Si110–O222": 1.63, "Si180–O237": 1.61}, "broken_bonds_angstrom": {"Si109–Si110": 3.14, "Si180–O222": 3.8}, "largest_move_of_a_host_atom_angstrom": {"within 5 Å": 2.3, "beyond": 0.1}, "included_correction_for_periodic_images_eV": 0.0, "near_atoms_angstrom": {"O237": [0.0, 0.0, 0.0], "Si180": [-0.11, -0.46, 1.54], "Si109": [-0.3, 0.66, -1.46], "H119": [-0.35, -1.8, -1.56], "O222": [-0.34, 2.25, -1.11], "O191": [-0.71, 0.86, 2.38], "N134": [-1.01, -1.99, 1.5], "N132": [1.44, -0.95, 2.11], "Si105": [1.62, 0.33, -2.8], "O231": [-2.52, 1.95, 0.93], "Si163": [2.5, -2.12, 1.29], "Si100": [-2.32, 0.14, -2.69], "Si176": [-1.61, 2.26, 2.24], "Si118": [-0.2, -3.48, 0.87], "Si112": [-0.31, -3.29, -1.49], "Si157": [-2.74, -2.14, 1.54], "N139": [1.52, -3.54, 1.1], "Si110": [-0.37, 3.78, -1.66], "O224": [-0.68, 4.76, -0.39], "Si102": [1.73, 4.1, -2.69], "Si101": [-2.22, 3.98, -3.04]}}, "change of HSE06's formation energy in a cell of twice the area, eV": -0.02, "higher_forms_without_the_electronic_search": {"r²SCAN": [{"eV_higher": 0.74, "net_spin_moment_mu_B": 0, "new_bonds_angstrom": {"Si100–O237": 1.64, "Si109–O237": 1.63}, "broken_bonds_angstrom": {"Si100–Si109": 3.08}}, {"eV_higher": 3.04, "net_spin_moment_mu_B": 0, "new_bonds_angstrom": {"Si106–O199": 1.91, "Si115–O237": 1.6, "Si178–O237": 1.83}, "broken_bonds_angstrom": {"Si106–Si115": 2.94}}, {"eV_higher": 4.4, "net_spin_moment_mu_B": 0, "new_bonds_angstrom": {"Si109–O237": 1.67, "Si180–O237": 1.69}, "broken_bonds_angstrom": {"Si100–Si109": 3.87, "N134–Si180": 2.93}}, {"eV_higher": 4.44, "net_spin_moment_mu_B": 0, "new_bonds_angstrom": {"Si109–O237": 1.65, "Si180–O237": 1.81}, "broken_bonds_angstrom": {"Si100–Si109": 3.65}}]}}], "HSE06's levels beyond that range, without the electronic search, eV": {"0/−1": 4.93, "0/−2": 2.94}, "charges_tried_and_not_held": {"HSE06": {"+1": "a hole lay in the stack's own filled states, wholly or in part"}, "r²SCAN": {"+1": "a hole lay in the stack's own filled states, wholly or in part"}}, "agreement_of_the_functionals": {"formation_energies_of_one_sign": "1 of 1"}, "run_times": ["r²SCAN relaxation in our DFT code, 21 runs (236 to 237 atoms): 56 to 366 s each on 16 vCPUs (AMD EPYC, AMD EPYC 9755, Intel Xeon, Intel Xeon 6975P-C).", "search of the defect's forms with the learned potential PET-MAD, 2 runs (237 atoms): 327 to 417 s each on 16 vCPUs (Intel Xeon).", "r²SCAN single point with a search for lower states in our DFT code, 4 runs (236 to 237 atoms): 93 to 287 s each on 16 vCPUs (AMD EPYC, Intel Xeon).", "r²SCAN rough single points on the proposed forms in our DFT code, 3 runs (237 atoms): 112 to 249 s each on 16 vCPUs (AMD EPYC 9755, Intel Xeon, Intel Xeon 6975P-C).", "relaxations with a learned potential, and not DFT, 6 runs (237 atoms): 7 to 12 s each on one shared H100.", "HSE06 relaxation in our DFT code, 6 runs (236 to 237 atoms): 227 to 1,218 s each on 16 vCPUs (AMD EPYC, AMD EPYC 9755, Intel Xeon).", "HSE06 single point with a search for lower states in our DFT code (236 atoms): 29 s on one H200.", "HSE06 relaxation in our DFT code (237 atoms): 23 s on one H100.", "HSE06 single point with a search for lower states in our DFT code (237 atoms): 402 s on 32 vCPUs (AMD EPYC).", "HISS single point with a search for lower states in our DFT code (237 atoms): 513 s on 32 vCPUs (AMD EPYC).", "HISS single point with a search for lower states in our DFT code (236 atoms): 48 s on one H200.", "TASK single point with a search for lower states in our DFT code, 2 runs (236 to 237 atoms): 90 to 186 s each on 16 vCPUs (AMD EPYC, Intel Xeon).", "HSE06 relaxation in our DFT code (472 atoms): 36 s on one H200.", "HSE06 relaxation in our DFT code (473 atoms): 1,763 s on 32 vCPUs (Intel Xeon)."]}